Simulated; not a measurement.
{"formula": "Tl2IBr", "space_group": "P4/mmm", "property": "effective masses", "method": {"name": "r²SCAN+rVV10 without spin–orbit coupling or phonons, as the bare bands' conductivity masses, averaged over each edge's carriers at 300 K", "program": "The DFT code and BoltzTraP2 26.3.1", "known_error": "Without spin–orbit coupling, masses in compounds of Tl, Pb, Bi, Po or At can be far off, and in our tests on two lead chalcogenides were about four times the measured ones or more."}, "notes": ["A carrier's mass is the harmonic mean over directions.", "The distance to the next band is the least at one k-point, among the states within 0.1 eV of the edge.", "Spin–orbit coupling on its heavy atoms can change the masses markedly.", "The remaining notes are on the crystal's structure and ground state.", "Without spin–orbit coupling, the gap in r²SCAN+rVV10 of a halide of Tl or Pb is typically about 10% too narrow.", "With spin–orbit coupling a gap in r²SCAN+rVV10 is usually too narrow, so it needn't be nearer the real one than the gap without."], "caution": "The crystal's structure or ground state is in some doubt; see the notes after the results.", "values": {"electron_mass_mₑ": 0.34, "electron_masses_by_direction_mₑ": {"in the ab plane": 0.36, "along c": 0.32}, "electron_density_of_states_mass_mₑ": 0.53, "effective_density_of_conduction_states_at_300_K_per_cm3": 9.8e+18, "conduction_bottom_at": "R", "distance_to_the_next_conduction_band_eV": 0.41, "hole_mass_mₑ": 0.36, "hole_masses_by_direction_mₑ": {"in the ab plane": 0.29, "along c": 0.76}, "hole_density_of_states_mass_mₑ": 0.61, "effective_density_of_valence_states_at_300_K_per_cm3": 1.2e+19, "valence_top_at": "R", "distance_to_the_next_valence_band_eV": 0.15}, "structure": {"cell": {"a": 4.806, "c": 6.802}, "sites": [["Tl", "1a", 0, 0, 0], ["Tl", "1d", 0.5, 0.5, 0.5], ["I", "1b", 0, 0, 0.5], ["Br", "1c", 0.5, 0.5, 0]], "relaxed_in": "r²SCAN+rVV10", "starting_structure": "a calculated one from the Open Quantum Materials Database"}, "ground_state": {"method": "r²SCAN+rVV10", "program": "dft", "energy_above_hull_meV_per_atom": 46, "magnetic_order": "none"}, "notes_on_the_results": {"notes": ["The remaining notes are on the crystal's structure and ground state.", "Another structure of this formula, one from Alexandria in space group R-3m, lies 18 meV per atom below the crystal."]}, "run_times": {"this_property": ["r²SCAN+rVV10 single point with band energies, 4 runs (4 atoms, 64 k-points): from 8 s (bands at 48 k-points) to 12 s (bands at 135 k-points) on 4 vCPUs (Intel Xeon), summing to 44 s.", "r²SCAN+rVV10 single point with band energies, 2 runs (4 atoms, 64 k-points, bands at 320 k-points): 5 to 6 s each on 16 vCPUs (Intel Xeon).", "BoltzTraP2, band interpolation and Boltzmann transport (4 atoms, 4 bands, 479 irreducible k-points): 15 s on 4 vCPUs (Intel Xeon).", "Together these used 6.9 vCPU-minutes."]}}